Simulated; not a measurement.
{"formula": "Zn2Mn2Nb2O9", "space_group": "P-3c1", "property": "lattice thermal conductivity", "of": {"temperature_K": 600}, "method": {"name": "the phonons' Boltzmann equation with three-phonon, four-phonon and isotope scattering but none by spins, and wave-like tunnelling between branches, on forces from r²SCAN+U", "program": "The DFT code, phono3py 4.13 and FourPhonon 1.3, with our own scripts for the force constants", "known_error": "In our tests near 300 K, some in PBEsol, crystals that were too anharmonic for this method or had imaginary modes came out at 0.3 to 4 times the measured value."}, "notes": ["The crystal is taken as perfectly ordered, and any mixing of its elements on one kind of site, as in a solid solution, would usually lower the conductivity, and greatly if their masses differ widely.", "The forces are those of the antiferromagnetic state that was calculated, at 0 K. Heat that the spins carry is left out, and so is their scattering of phonons. That scattering would lower the lattice's part, above all where the spins are disordered. In our test at 300 K, MnF₂, MnO and MnTe, and NiO and Fe₂O₃ with a U, came out at 0.7 to 1.4 times their measured conductivities, but Cr₂O₃ at 3.4 times.", "An element's sites are numbered in the order in which the structure lists them.", "Wavevectors q are in the reciprocal axes of the conventional cell.", "The remaining notes are on the crystal's structure and ground state.", "In our tests on oxides of divalent Mn or Ni, the gap in r²SCAN with a U was mostly too narrow, by up to 1.8 eV.", "r²SCAN+U can choose the wrong magnetic order, or give one to a crystal that really has none."], "caution": "Some of these results are doubtful; see the notes after them.", "structure": {"cell": {"a": 5.235, "c": 14.379}, "sites": [["Zn", "4d", "1/3", "2/3", 0.2051], ["Mn", "4d", "1/3", "2/3", 0.4856], ["Nb", "4c", 0, 0, 0.1417], ["O", "6f", 0.2871, 0, 0.25], ["O", "12g", 0.0261, 0.3382, 0.5864]], "relaxed_in": "r²SCAN+U (U = 1.7 eV on Mn)", "starting_structure": "a calculated one from the Materials Project"}, "values": {"conductivity_W_per_m_K": null}, "ground_state": {"method": "r²SCAN+U", "program": "dft", "energy_above_hull_meV_per_atom": 21, "magnetic_order": "antiferromagnetic"}, "notes_on_the_results": {"notes": ["The conductivity isn't settled, since at 600 K the calculated widths of its phonons are on average 11.9% of their frequencies, and we trust this perturbation theory only up to 8%. The fitted force constants give no imaginary phonon.", "The solution itself came to 1.49 W/(m K), as a mean over directions. That and the figures below may be far off, and count as no values. In our tests, crystals that were too anharmonic mostly came out at 0.4 to 0.9 times their measured conductivities, but CuI at 4 times. The force constants were fitted to the forces in 48 randomly displaced supercells, with Born charges found by perturbation theory with PBEsol+U, on the crystal as relaxed in that, with a U of 3.9 eV on Mn.", "By direction, the solution came to 1.50 W/(m K) in the plane of a and b, and 1.49 along c.", "The heat capacity is 3.40 MJ/(m³ K). In displacements as large as classical thermal motion's, the cubic forces are 24% of the harmonic ones. The strongest bonds set that figure, which says little of a loosely held atom. Over all the modes, most of which carry little heat, the phonons' widths are on average 11.9% of their frequencies. Four-phonon collisions make 31% of the scattering of those that carry the heat.", "Half of the heat is carried by phonons below 72 cm⁻¹, and nine tenths below 405, in a spectrum that reaches 781. Half is carried by free paths of over 1.7 nm, in modes that hold 1.0% of the heat capacity. Half is carried by phonons that are faster than 2.6 km/s, and half by those that live longer than 0.65 ps. These medians follow whichever modes still carry the heat, so more scattering can raise them.", "By frequency, in steps of 100 cm⁻¹ from zero, the shares of the heat are 58, 20, 9, 3, 3, 2 and 3%, with 2% above 700. By branch, counted from the lowest at each wavevector, the first 6 carry 11, 24, 3, 7, 8 and 1%, and the other 84 together 46%.", "These are the 8 modes with the largest shares of the heat on this mesh of 147 wavevectors, each with its number of equivalent wavevectors, its frequency, speed and lifetime, and their joint share: branch 2 at q = (1/7, 0, 0), ×6, 34 cm⁻¹, 3.2 km/s, 7.2 ps, 13.1%; branch 5 at q = (0, 0, 1/3), ×2, 48 cm⁻¹, 5.8 km/s, 2.9 ps, 4.6%; branch 2 at q = (0, 1/7, 1/3), ×6, 42 cm⁻¹, 3.0 km/s, 3.4 ps, 4.6%; branch 2 at q = (1/7, 0, 1/3), ×6, 44 cm⁻¹, 2.9 km/s, 3.5 ps, 4.3%; branch 1 at q = (1/7, 0, 0), ×6, 27 cm⁻¹, 2.5 km/s, 3.5 ps, 3.9%; branch 4 at q = (1/7, 0, 0), ×6, 67 cm⁻¹, 3.5 km/s, 1.2 ps, 2.6%; branch 1 at q = (0, 1/7, 1/3), ×6, 35 cm⁻¹, 2.7 km/s, 2.4 ps, 2.5%; branch 4 at q = (0, 1/7, 1/3), ×6, 59 cm⁻¹, 3.0 km/s, 2.0 ps, 1.9%. The modes nearest Γ also stand for the longer waves that the mesh misses, so their shares, and those of the lowest frequencies, depend on the mesh. The four-phonon rates are sampled at random, so the lifetime and share of a mode that is scattered mostly that way can be far off.", "It would be 23% higher without four-phonon scattering, the same with one isotope of each element, and the same by relaxation times. Tunnelling between modes gives 63% of it, or 0.95 W/(m K), which is left out of the shares of the heat above. Our own correction for the longest sound waves, which phono3py's mesh samples poorly, gives 6% of the conductivity. In grains of 100 nm, whose walls scatter every phonon, it is 1.45 W/(m K), or 97% as much. That includes 0.95 W/(m K) of tunnelling, which was calculated again with the walls' scattering added to the modes' widths. Of the heat in those grains, tunnelling aside, half is carried below 81 cm⁻¹ and nine tenths below 423, and the lowest three branches carry 35%. Tunnelling isn't calculated again for the mean values without four-phonon scattering and with one isotope of each element, but is held at 0.95 W/(m K).", "By the fitted force constants, the lowest optical mode at Γ is 59 cm⁻¹, moving the atoms mostly perpendicular to c, with 38% of its kinetic energy on Mn, 34% on Nb and 28% on O (27% on O2); and the lowest mode of the waves that double the cell, at A, is 31 cm⁻¹, moving the atoms mostly perpendicular to c, with 32% of its kinetic energy on Nb, 26% on O (18% on O2), 21% on Mn and 21% on Zn. Under 40 cm⁻¹ the fit can be off by tens of cm⁻¹, and can hide a weak instability. A mode can be low because its atoms are heavy, so these shares needn't show which atom is held most loosely.", "At 600 K its phonons are strongly damped. Heat then also shifts their frequencies, which is left out, and can change the value by a third or more.", "A separate calculation of its harmonic spectrum, by frozen waves, found no imaginary mode at its own wavevectors."]}, "run_times": {"this_property": ["Drawing of randomly displaced supercells: 2 s on 4 vCPUs (AMD EPYC).", "r²SCAN+U single point, 52 runs (spin-polarised): from 15 s (90 atoms, 3 k-points) to 91 s (150 atoms, 2×2×2 k-mesh) on 16 vCPUs (AMD EPYC), summing to 28 min.", "PBEsol+U single point (30 atoms, 36 k-points, spin-polarised): 21 s on 4 vCPUs (AMD EPYC).", "PBEsol+U single point (30 atoms, 144 k-points, spin-polarised): 19 s on 16 vCPUs (AMD EPYC).", "PBEsol+U relaxation (30 atoms, 36 k-points, spin-polarised, 7 steps): 21 s on 16 vCPUs (AMD EPYC).", "PBEsol+U single point with band energies, 3 runs (30 atoms, 144 k-points, spin-polarised): from 29 s (bands at 16 k-points) to 41 s (bands at 49 k-points) on 16 vCPUs (AMD EPYC), summing to 1.8 min.", "PBEsol+U DFPT permittivity and Born charges with their ground state (30 atoms, 50 k-points, further k-points of its own for the field's response, spin-polarised): 1.9 min on 16 vCPUs (AMD EPYC).", "phono3py and FourPhonon, phonon Boltzmann transport with three-phonon scattering and randomly sampled four-phonon processes, after a fit of force constants to given forces (30 atoms, 147 three-phonon q-points): 4.0 min on 16 vCPUs (AMD EPYC).", "Together these used 9.8 vCPU-hours."]}}